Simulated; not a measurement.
{"title": "A matched pair for the selective deposition of Ru: RuO₄, with benzotriazole as the inhibitor, on TiN(100) and on Si₃N₄", "precursor": "RuO₄ [ruthenium tetroxide]", "inhibitor": "benzotriazole", "co-reactant": "H₂ [hydrogen]", "series": ["Selective deposition: RuO₄ [ruthenium tetroxide], after each inhibitor, on two surfaces. The first is bare TiN(100), and the second is amorphous Si₃N₄ with 4.3 NH₂ and 4.3 NH per nm²"], "method": "Plane-wave PAW DFT, on periodic slabs. Learned potentials quenched any glass and proposed the poses and paths, and r²SCAN+rVV10 refined the lowest, so it gives the structures, bond lengths and charges. The other functionals' energies are single points on those structures, with hybrids only where the slab has a gap. A lower pose or path may exist, and only a few sorts of first reaction were searched. On a layer those were up to three sorts at what is left of the surface, and one attack on the inhibitor.", "known_errors": "Such calculations failed our test of whether they predict a measured selectivity. A kinetic rule, which we fixed beforehand, turned their energies into a call of growth on one surface, on the other, or with no selectivity. It was right for 22 of 50 published cases (44%), where always saying “no selectivity” is right for 25. Of the 25 selective cases it got 6 and had 3 backwards, and it called 9 of the other 25 selective. Where all the functionals agreed it was right for 19 of 38. On 24 further cases it got 11, as does that same guess. This tests the slabs, the energies and that rule together, and says nothing of any one energy's accuracy. The simpler comparisons of rates that are given here weren't tested themselves, and neither they nor the methods' agreement should be read as a forecast of whether or where a film grows. Each surface is one small, ideal patch, which is taken to stay as it is. A rate is that of the most reactive site that was found, however scarce, so a face with few such sites can seem as reactive as one with many. Steps, grain boundaries, dirt, later reactions, the precursor's decomposition in the gas and the growth of nuclei are left out, so a ratio of first steps' rates isn't a film's selectivity. This method's transition states missed our check against measurements: r²SCAN+rVV10 put 18 of 19, mostly of small molecules on silicon and metals, lower against the gas than experiments do, and was off by 0.38 eV on average (76% of their mean size, or 3.7 decades in a rate at 250 °C), and rev-vdW-DF2 by 0.30 eV (59%). A second check judged r²SCAN+rVV10's mean errors by pass marks that we fixed beforehand. Its measurements are mostly of small molecules, and its desorptions mostly of weakly bound ones, near 200 K. The 55 free-energy barriers to desorption from metals were 22% off, mostly too high, which passes, but is no better than guessing one value for all (rev-vdW-DF2 was 30% off, mostly too low, and misses). Without Au and Ag r²SCAN+rVV10's error is 32%, which would miss. The 31 on bare oxides and graphite were 18% off, which passes (rev-vdW-DF2 was 29% off, and misses). The 20 prefactors of desorption were 1.5 decades off, mostly too high, which only just passes, but is no better than guessing one value for all. The 16 free-energy barriers to a first reaction on metals were 26% off, mostly too low, which misses (rev-vdW-DF2 was 26% off, mostly too low, and misses). The 14 free-energy barriers to a layer's decomposition on metals were 51% off, mostly too high, which misses, and is no better than guessing one value for all (rev-vdW-DF2 was 50% off, and misses). The worst was four times too high, in a perfect layer that left its fragments no free site, and 3 more layers gave no value. The 10 chances that a precursor reacts at a collision were 4.2 decades off, too high in 8, which misses, and is no better than guessing one value for all (rev-vdW-DF2 was 4.0 decades off, too high in 8, and misses). About half of those references are our estimates from the dose that saturates a face, whereas the calculation is for its best site. The 12 chances that H₂ or CH₄ reacts at a collision with a metal were 1.6 decades off, too high in 12, which passes (rev-vdW-DF2 was 1.0 decades off, too high in 10, and passes). The 43 full layers' densities were 27% off, which misses. On metals the outcome was right for 42 of 43 molecules that react on heating, and 18 of 27 that leave whole, which misses. Another 5 of its slowest cases hadn't ended. No rate was checked for a precursor of Mo, Ru or Hf, on a native oxide, or for any precursor on a layer. The Si₃N₄ slab isn't in its lowest form. The values here count from the slab as it was prepared, unless they say otherwise.", "definitions": "Energies are electronic ones, in eV, with no zero-point term. A binding energy, a top and a reaction energy count from the surface and the molecule apart, and are negative where they lie lower. A reaction's top is its highest saddle, or what stands in for one, and its products may lie higher still. Its barrier is that top above the whole molecule's bound state, as it's given. No barrier was searched between that state and the gas or a path's start, so the desorption barrier is taken as the binding's size. A reaction's values are those of the site where its path was followed, and its product may lie lower at another. A table of the fastest reaction's rates takes each method's own fastest at each temperature. But on a layer each reaction's way in from the gas was followed too, and gives the top where it's the harder step. A layer's loss counts from the intact layer, with any co-reactant apart. It's that of one of the better-held molecules, so a weaker one may go sooner, and the last ones later. A method that has no value for it is given r²SCAN+rVV10's in the fates. Those and the uptakes are a freshly dosed layer's, before any co-reactant. A star marks what is bound to the surface, and ·H a molecule or ligand that has taken up a hydrogen.", "rates": {"about": "Rates are by transition-state theory, from each named method's energies on r²SCAN+rVV10's structures, with a value for each temperature. The spread is the range of the methods' logarithms. rev-vdW-DF2 and optB88-vdW are close kin, so their agreement shows little. Gases are ideal, with their translation, rigid rotation, symmetry number and spin. Calculated vibrations are r²SCAN+rVV10's harmonic ones, of the whole molecule and of the surface's light atoms that it engages. A small imaginary one counts as real, and any under 50 cm⁻¹ is raised to that. Vibrations from the clean face are r²SCAN+rVV10's harmonic ones for the same sort of state without the inhibitor, so they leave out any entropy that crowding takes. Estimated vibrations come from a rule of ours, which turns a gas's rigid motions into soft vibrations and is fitted to calculated ones, so their prefactors are only typical ones. On 919 calculated states, most of them outside that fit, it misses the free energy's thermal part by 12% on average (about 13-fold in a rate at 280 °C), and by far more with bulky ligands, so it's shifted to match a like calculated state where there is one. Every site is taken to cover 0.2 nm², to match the calculated one, to ignore its neighbours and to trap each molecule that strikes it while it's empty. Desorption follows from that by detailed balance. “At once” marks a constant over kT/h, about 10¹³ s⁻¹, where this theory fails and no spread is given. A reaction's rate is how fast an unreacted site is converted for good, if that were its only reaction. A product can fall back until its by-product leaves, or until a further step uses it up, which is assumed to take a second. Only the time that a site spends unreacted is counted, unless a reaction's note says otherwise, so a rate can exceed that step's. A layer's group that leaves as a molecule counts as lost only once it's in the gas. An H atom that splits off an arriving molecule on a metal is assumed not to return. The rate includes the wait for a molecule, so it can't exceed the collisions, and methods that all reach that limit may still differ on the barrier. Tunnelling, other conformers and a weakly bound molecule's free gliding are left out, so the spread isn't the whole error. These are single steps on an ideal face, and not rates of growth.", "celsius": [150, 250, 350], "pressures_Pa": {"precursor": 10, "inhibitor": 100, "co-reactant": 100}}, "surfaces": {"TiN(100)": {"is": "bare TiN(100)", "work_function_eV": {"r²SCAN+rVV10": 2.79}}, "Si₃N₄": {"is": "amorphous Si₃N₄ with 4.3 NH₂ and 4.3 NH per nm²", "note": "This is one patch of 1.2 nm² of one glass, whose sites differ from each other and from other patches'. Its top has tetrahedra that share an edge, which may be unusually reactive.", "slab's_band_edges_from_the_vacuum_eV": {"r²SCAN+rVV10": {"highest_filled": -4.53, "lowest_empty": -0.76}, "HSE06-D3(BJ)": {"highest_filled": -5.15, "lowest_empty": -0.75}}}}, "precursor_on_the_clean_surfaces": {"TiN(100)": {"doubts": ["Some of these results are doubtful; see the notes after them."], "whole_molecule": {"held_by": "4 bonds between its O and the face's Ti and 1 bond between its Ru and the face's N", "shortest_distances_Å": {"its O to the face's Ti": 1.73, "its Ru to the face's N": 1.98}, "its_most_stretched_bond": "Ru–O, by 22%", "bader_charge_of_the_bound_molecule_e": -2.63, "binding_energy_eV": {"r²SCAN+rVV10": -8.75, "rev-vdW-DF2": -7.29, "optB88-vdW": -7.72, "spread": "1.46 eV (17%)"}, "vibrations": "calculated", "desorption": {"log10_rate_constant_per_second": {"r²SCAN+rVV10": [-85.8, -66.1, -52.7], "rev-vdW-DF2": [-68.4, -51.9, -40.8], "optB88-vdW": [-73.5, -56.1, -44.3], "spread": [17.4, 14.2, 11.9]}}}, "fastest_reaction_by_r²SCAN+rVV10_at_250_C": {"equation": "RuO₄ → RuO₂* + O* + O*, in which further bonds part too", "doubts": ["Some of these results are doubtful; see the notes after them."], "sort": "scission of its Ru–O bond", "lengths_at_its_top_Å": {"Ru–O, parting": 2.93}, "bader_charge_of_the_gas's_atoms_at_its_end_e": -3.13, "reaction_energy_eV": {"r²SCAN+rVV10": -7.85, "rev-vdW-DF2": -6.43, "optB88-vdW": -6.95, "spread": "1.42 eV (18%)"}, "vibrations": "calculated", "notes_on_the_results": {"doubts": ["By r²SCAN+rVV10 at 250 °C its product mostly falls back, so its rate rests on the assumed further step, and would be higher if that is quicker.", "One of its bonds parts where no saddle was located, so its saddle is that of another stage.", "Bonds other than its own changed too, and the energies include that."]}}, "notes_on_the_results": {"doubts": ["The bound molecule has a bond far longer than in the gas (Ru–O, by 22%), so it's only loosely called whole."]}}, "Si₃N₄": {"doubts": ["Some of these results are doubtful; see the notes after them."], "whole_molecule": {"held_by": "2 bonds between its O and the face's Si and 2 bonds between its Ru and the face's N", "shortest_distances_Å": {"its O to the face's Si": 1.71, "its Ru to the face's N": 2.25}, "its_most_stretched_bond": "Ru–O, by 12%", "bader_charge_of_the_bound_molecule_e": -1.37, "binding_energy_eV": {"r²SCAN+rVV10": -1.02, "rev-vdW-DF2": -0.7, "optB88-vdW": -0.89, "HSE06-D3(BJ)": -0.78, "spread": "0.32 eV (31%)"}, "vibrations": "calculated", "desorption": {"log10_rate_constant_per_second": {"r²SCAN+rVV10": [6.9, 9.0, 10.4], "rev-vdW-DF2": [10.8, 12.2, 13.1], "optB88-vdW": [8.5, 10.3, 11.5], "HSE06-D3(BJ)": [9.8, 11.4, 12.4], "spread": [3.9, 3.2, 2.7]}}}, "fastest_reaction_by_r²SCAN+rVV10_at_250_C": {"equation": "RuO₄ → RuO₄*, with new covalent bonds", "doubts": ["Some of these results are doubtful; see the notes after them."], "sort": "a reaction in which the face's Si–N bond parts", "lengths_at_its_top_Å": {"Si–N, parting": 2.58, "O–N, forming": 2.94, "O–Si, forming": 3.66}, "bader_charge_of_the_gas's_atoms_at_its_end_e": -1.26, "reaction_energy_eV": {"r²SCAN+rVV10": -1.44, "rev-vdW-DF2": -0.91, "optB88-vdW": -1.12, "HSE06-D3(BJ)": -1.99, "spread": "1.08 eV (75%)"}, "vibrations": "calculated and estimated", "notes_on_the_results": {"doubts": ["Its top has no imaginary vibration among the atoms that were moved, so it's very flat, or needs more of the face to move.", "Its reaction energy is that of a lower form of the product, to which no way was calculated."]}}, "other_reactions": [{"equation": "N–H* + RuO₄ → N–RuO₃(OH)*", "doubts": ["Some of these results are doubtful; see the notes after them."], "r²SCAN+rVV10": {"reaction_energy_eV": -0.33}, "notes_on_the_results": {"doubts": ["At 250 °C its product mostly falls back.", "The total spin changes on its way, and that crossing wasn't calculated.", "A path with a saddle 0.94 eV lower was passed over, for its poorer product or its other stages."]}}], "notes_on_the_results": {"doubts": ["In r²SCAN+rVV10 both the bound molecule and the face have gained spin, so an electron has probably moved between them, and the binding includes that.", "D3's coefficients for Ru switch near these structures, by a step of about 0.11 eV for each such atom, so HSE06-D3(BJ)'s values are less sure.", "The program warned of the electronic state or energy of the bound molecule (changed order)."]}}}, "inhibitor_on_the_clean_surfaces": {"TiN(100)": {"whole_molecule": {"held_by": "3 bonds between its N and the face's Ti", "shortest_distances_Å": {"its N to the face's Ti": 2.12}, "its_most_stretched_bond": "N–N, by 10%", "bader_charge_of_the_bound_molecule_e": -0.96, "binding_energy_eV": {"r²SCAN+rVV10": -1.65, "rev-vdW-DF2": -1.3, "optB88-vdW": -1.53, "spread": "0.35 eV (21%)"}, "vibrations": "calculated", "desorption": {"log10_prefactor_per_second_at_250_C": 18.2, "log10_rate_constant_per_second": {"r²SCAN+rVV10": [-0.8, 2.8, 5.3], "rev-vdW-DF2": [3.3, 6.2, 8.1], "optB88-vdW": [0.6, 4.0, 6.2], "spread": [4.1, 3.4, 2.8]}}}, "fastest_reaction_by_r²SCAN+rVV10_at_250_C": {"equation": "benzotriazole → C₆H₄N₃* + H*, by N–H scission, with the H going to the face's N", "doubts": ["Some of these results are doubtful; see the notes after them."], "sort": "scission of its N–H bond at the face's N", "lengths_at_its_top_Å": {"N–H, parting": 1.27, "H–N, forming": 1.37}, "bader_charge_of_the_gas's_atoms_at_its_end_e": -0.43, "vibrations": "calculated and estimated", "log10_prefactor_per_second_at_250_C": 13.2, "notes_on_the_results": {"doubts": ["By r²SCAN+rVV10 at 250 °C its H could return within a second, so its rate holds only if that H is carried off."]}}, "other_reactions": [{"equation": "benzotriazole → C₆H₅N₃*, with its ring open"}]}, "Si₃N₄": {"whole_molecule": {"held_by": "1 hydrogen bond between its H and the face's N and 1 hydrogen bond between its N and the face's H", "shortest_distances_Å": {"its H to the face's N": 1.96, "its N to the face's H": 2.17}, "bader_charge_of_the_bound_molecule_e": -0.03, "binding_energy_eV": {"r²SCAN+rVV10": -1.09, "rev-vdW-DF2": -1.03, "optB88-vdW": -1.2, "HSE06-D3(BJ)": -1.16, "ωB97M-V": -1.14, "spread": "0.17 eV (16%)"}, "vibrations": "calculated", "desorption": {"log10_prefactor_per_second_at_250_C": 17.1, "log10_rate_constant_per_second": {"r²SCAN+rVV10": [5.5, 7.7, 9.2], "rev-vdW-DF2": [6.1, 8.2, 9.7], "optB88-vdW": [4.1, 6.7, 8.3], "HSE06-D3(BJ)": [4.5, 7.0, 8.6], "ωB97M-V": [4.8, 7.2, 8.8], "spread": [2.0, 1.5, 1.4]}}}, "fastest_reaction_by_r²SCAN+rVV10_at_250_C": {"equation": "NH₂* + benzotriazole → C₆H₄N₃* + NH₃", "doubts": ["Some of these results are doubtful; see the notes after them."], "sort": "condensation of its N–H with the face's N–H group", "lengths_at_its_top_Å": {"N–H, parting": 2.52, "H–N, forming": 1.01, "Si–N, forming": 1.85}, "desorption_barrier_of_the_by_product_eV": {"r²SCAN+rVV10": 0.53, "rev-vdW-DF2": 0.49, "optB88-vdW": 0.54, "HSE06-D3(BJ)": 0.54, "ωB97M-V": 0.52, "spread": "0.05 eV (9%)"}, "vibrations": "calculated", "log10_prefactor_per_second_at_250_C": 12.9, "notes_on_the_results": {"doubts": ["Its saddle is very loose, or another motion's."]}}, "other_reactions": [{"equation": "benzotriazole → C₆H₄N₃* + H*, by N–H scission, opening one of the face's Si–N bonds", "notes_on_the_results": {"doubts": ["At 250 °C its product mostly falls back."]}}]}}, "inhibitor_layers": {"TiN(100)": {"form": "a layer of C₆H₄N₃ from benzotriazole, held by N–Ti bonds (benzotriazole → C₆H₄N₃* + ½ H₂)", "doubts": ["Some of these results are doubtful; see the notes after them."], "molecules_in_the_cell": 9, "molecules_per_nm2": 5.0, "height_Å": 7.1, "bonds_to_the_face": {"N–Ti": {"for_each_molecule": 2.0, "mean_Å": 2.17}}, "share_of_the_face_hidden_from_above": 1.0, "widest_opening_from_above_Å": 0.3, "widest_opening_with_one_missing_Å": 1.3, "energy_of_adding_the_first_eV": {"r²SCAN+rVV10": -2.14, "rev-vdW-DF2": -1.88, "optB88-vdW": -2.05, "spread": "0.26 eV (12%)"}, "notes_on_the_results": {"doubts": ["The program warned of the cell with 1 molecule (density in vacuum).", "The program warned of the cell with 2 molecules (density in vacuum).", "The program warned of the cell with 3 molecules (density in vacuum).", "The program warned of the cell with 4 molecules (density in vacuum).", "The program warned of the cell with 5 molecules (density in vacuum).", "The program warned of the cell with 6 molecules (density in vacuum).", "The program warned of the cell with 7 molecules (density in vacuum).", "The program warned of the cell with 8 molecules (density in vacuum).", "The program warned of the cell with 9 molecules (density in vacuum).", "The program warned of the cell with 10 molecules (density in vacuum).", "The program warned of the layer with a hole (density in vacuum)."]}}, "Si₃N₄": {"form": "a layer of C₆H₄N₃ from benzotriazole, held by N–Si bonds, in place of some of the face's NH₂ (benzotriazole + NH₂* → C₆H₄N₃* + NH₃)", "molecules_in_the_cell": 4, "molecules_per_nm2": 3.4, "height_Å": 5.2, "bonds_to_the_face": {"N–Si": {"for_each_molecule": 1.0, "mean_Å": 1.82}}, "hydrogen_bonds": {"the face's N–H to its N": {"for_each_molecule": 1.0, "mean_Å": 2.01}}, "share_of_the_face_hidden_from_above": 0.81, "widest_opening_from_above_Å": 2.6, "widest_opening_with_one_missing_Å": 3.7, "face's_protons_left_in_the_cell": {"N–H": 7}, "energy_of_adding_the_first_eV": {"r²SCAN+rVV10": -0.5, "rev-vdW-DF2": -0.49, "optB88-vdW": -0.61, "HSE06-D3(BJ)": -0.56, "ωB97M-V": -0.54, "spread": "0.12 eV (24%)"}, "loss_by_heat": {"equation": "C₆H₄N₃* + H* → benzotriazole", "doubts": ["Some of these results are doubtful; see the notes after them."], "reaction_energy_with_the_by_product_in_the_gas_eV": {"r²SCAN+rVV10": 3.75, "rev-vdW-DF2": 3.48, "optB88-vdW": 3.74, "HSE06-D3(BJ)": 3.89, "ωB97M-V": 3.9, "spread": "0.42 eV (11%)"}, "vibrations": "calculated", "log10_rate_per_molecule_per_second": {"r²SCAN+rVV10": [-28.1, -19.4, -13.6], "rev-vdW-DF2": [-24.3, -16.5, -11.4], "optB88-vdW": [-27.7, -19.0, -13.2], "HSE06-D3(BJ)": [-30.2, -21.1, -15.0], "ωB97M-V": [-30.6, -21.4, -15.2], "spread": [6.3, 4.9, 3.8]}, "notes_on_the_results": {"doubts": ["Its path passes through a minimum at -0.18 eV in r²SCAN+rVV10, and its rate includes the wait there, with another state's vibrations standing in for that minimum's.", "Its saddle is very loose, or another motion's.", "The layer is crowded, in that its weakest molecule gains 0.5 eV less than a lone one in r²SCAN+rVV10. Any one molecule's loss can relieve that, so a fast loss may only thin the layer."]}}, "loss_by_H₂": {"equation": "C₆H₄N₃* + H₂ → benzotriazole + H*", "doubts": ["Some of these results are doubtful; see the notes after them."], "reaction_energy_with_the_by_product_in_the_gas_eV": {"r²SCAN+rVV10": 1.2, "rev-vdW-DF2": 1.09, "optB88-vdW": 1.36, "HSE06-D3(BJ)": 1.19, "ωB97M-V": 1.32, "spread": "0.27 eV (22%)"}, "vibrations": "calculated", "log10_rate_per_molecule_per_second": {"r²SCAN+rVV10": [-24.1, -18.9, -15.3], "rev-vdW-DF2": [-23.6, -18.5, -15.0], "optB88-vdW": [-24.5, -19.2, -15.6], "HSE06-D3(BJ)": [-23.7, -18.5, -15.1], "ωB97M-V": [-26.4, -20.7, -16.9], "spread": [2.8, 2.2, 1.9]}, "notes_on_the_results": {"doubts": ["The layer is crowded, in that its weakest molecule gains 0.5 eV less than a lone one in r²SCAN+rVV10. Any one molecule's loss can relieve that, so a fast loss may only thin the layer."]}}}}, "precursor_on_a_full_layer": {"TiN(100)": {"cell": "1.78 nm², with 277 atoms in the slab and its layer, 2×2 k-points and a cutoff of 540 eV", "doubts": ["Some of these results are doubtful; see the notes after them."], "whole_molecule": {"held_by": "the charge that it has traded with the surface, with no bond or hydrogen bond, going by distances", "shortest_distances_Å": {"its O to an inhibitor's H": 2.5}, "height_of_its_Ru_above_the_undisturbed_layer's_highest_heavy_atom_Å": 2.6, "bader_charge_of_the_bound_molecule_e": -0.46, "binding_energy_eV": {"r²SCAN+rVV10": -0.79, "rev-vdW-DF2": -0.66, "optB88-vdW": -0.82, "spread": "0.16 eV (20%)"}, "vibrations": "estimated", "desorption": {"log10_prefactor_per_second_at_250_C": 15.4, "log10_rate_constant_per_second": {"r²SCAN+rVV10": [7.3, 8.8, 9.9], "rev-vdW-DF2": [8.9, 10.1, 11.0], "optB88-vdW": [7.0, 8.6, 9.7], "spread": [1.9, 1.5, 1.3]}}}, "notes_on_the_results": {"doubts": ["The whole precursor binds more strongly once it has entered between the inhibitors, which is listed as a reaction.", "The bound precursor is partly or wholly an ion, with no bond to the face or the layer. Such ions repel, so this binding holds only for about one to a cell, and doesn't show that they would fill the sites. No hybrid checked that transfer of charge, which semilocal functionals tend to overstate."]}}, "Si₃N₄": {"not_searched": ["The clean face's reaction N–H* + RuO₄ → N–RuO₃(OH)* wasn't searched here."], "whole_molecule": {"held_by": "no bond or hydrogen bond, going by distances", "shortest_distances_Å": {"its O to the face's Si": 2.83}, "height_of_its_Ru_above_the_undisturbed_layer's_highest_heavy_atom_Å": -2.7, "bader_charge_of_the_bound_molecule_e": -0.21, "binding_energy_eV": {"r²SCAN+rVV10": -0.73, "rev-vdW-DF2": -0.52, "optB88-vdW": -0.78, "HSE06-D3(BJ)": -0.64, "spread": "0.26 eV (36%)"}, "vibrations": "estimated", "desorption": {"log10_prefactor_per_second_at_250_C": 15.4, "log10_rate_constant_per_second": {"r²SCAN+rVV10": [8.0, 9.4, 10.4], "rev-vdW-DF2": [10.6, 11.5, 12.1], "optB88-vdW": [7.4, 8.9, 10.0], "HSE06-D3(BJ)": [9.1, 10.3, 11.1], "spread": [3.2, 2.6, 2.1]}}}, "fastest_reaction_by_r²SCAN+rVV10_at_250_C": {"equation": "[C₆H₃N₃]H* + RuO₄ → [C₆H₃N₃]ORuO₂(OH)*, where the inhibitor's group is in square brackets", "sort": "an attack at a C–H bond of the inhibitor's, whose carbon is bonded to C", "lengths_at_its_top_Å": {"C–H, parting": 1.17, "H–O, forming": 1.56, "C–O, forming": 1.68}, "vibrations": "calculated and estimated", "log10_prefactor_per_second_at_250_C": 11.8}}}, "precursor_on_a_layer_with_one_molecule_missing": {"TiN(100)": {"cell": "1.78 nm², with 264 atoms in the slab and its layer, 2×2 k-points and a cutoff of 540 eV", "doubts": ["Some of these results are doubtful; see the notes after them."], "whole_molecule": {"held_by": "the charge that it has traded with the surface, with no bond or hydrogen bond, going by distances", "shortest_distances_Å": {"its O to an inhibitor's H": 2.26}, "height_of_its_Ru_above_the_undisturbed_layer's_highest_heavy_atom_Å": 1.6, "bader_charge_of_the_bound_molecule_e": -0.45, "binding_energy_eV": {"r²SCAN+rVV10": -0.69, "rev-vdW-DF2": -0.53, "optB88-vdW": -0.71, "spread": "0.18 eV (26%)"}, "vibrations": "estimated", "desorption": {"log10_prefactor_per_second_at_250_C": 15.4, "log10_rate_constant_per_second": {"r²SCAN+rVV10": [8.4, 9.8, 10.7], "rev-vdW-DF2": [10.5, 11.4, 12.0], "optB88-vdW": [8.3, 9.7, 10.6], "spread": [2.2, 1.7, 1.4]}}}, "other_reactions": [{"equation": "[C₆H₃N₃]H* + RuO₄ → [C₆H₃N₃]ORuO₂(OH)*, where the inhibitor's group is in square brackets"}], "notes_on_the_results": {"doubts": ["The whole precursor binds more strongly once it has entered between the inhibitors, which is listed as a reaction.", "The bound precursor is partly or wholly an ion, with no bond to the face or the layer. Such ions repel, so this binding holds only for about one to a cell, and doesn't show that they would fill the sites. No hybrid checked that transfer of charge, which semilocal functionals tend to overstate."]}}, "Si₃N₄": {"doubts": ["Some of these results are doubtful; see the notes after them."], "not_searched": ["The clean face's reaction N–H* + RuO₄ → N–RuO₃(OH)* wasn't searched here."], "whole_molecule": {"held_by": "no bond or hydrogen bond, going by distances", "shortest_distances_Å": {"its O to the face's H": 2.33}, "height_of_its_Ru_above_the_undisturbed_layer's_highest_heavy_atom_Å": -2.6, "bader_charge_of_the_bound_molecule_e": -0.19, "binding_energy_eV": {"r²SCAN+rVV10": -0.7, "rev-vdW-DF2": -0.57, "optB88-vdW": -0.81, "HSE06-D3(BJ)": -0.68, "spread": "0.24 eV (34%)"}, "vibrations": "estimated", "desorption": {"log10_prefactor_per_second_at_250_C": 15.4, "log10_rate_constant_per_second": {"r²SCAN+rVV10": [8.4, 9.8, 10.7], "rev-vdW-DF2": [10.0, 11.0, 11.7], "optB88-vdW": [7.1, 8.7, 9.7], "HSE06-D3(BJ)": [8.6, 10.0, 10.8], "spread": [2.9, 2.3, 2.0]}}}, "fastest_reaction_by_r²SCAN+rVV10_at_250_C": {"equation": "[C₆H₃N₃]H* + RuO₄ → [C₆H₃N₃]ORuO₂(OH)*, where the inhibitor's group is in square brackets", "sort": "an attack at a C–H bond of the inhibitor's, whose carbon is bonded to C", "lengths_at_its_top_Å": {"C–H, parting": 1.16, "H–O, forming": 1.56, "C–O, forming": 1.76}, "reaction_energy_eV": {"rev-vdW-DF2": -1.21, "optB88-vdW": -1.29, "HSE06-D3(BJ)": -2.26}, "vibrations": "calculated and estimated", "log10_prefactor_per_second_at_250_C": 11.9}, "notes_on_the_results": {"doubts": ["D3's coefficients for Ru switch near these structures, by a step of about 0.13 eV for each such atom, so HSE06-D3(BJ)'s values are less sure."]}}}, "comparison": {"about": "These are calculated steps on ideal slabs, and no forecast of whether or where a film grows, even where the methods agree. A rule that we built on such steps called 22 of 50 published cases of selective deposition rightly (44%), where always saying “no selectivity” gets 25. What follows comes from the same states as the rates above. The precursor's uptake is how often an empty site gains it for at least a second. Where the bound molecule stays that long, every collision is assumed to count, less any that a calculated saddle before that state turns back. Otherwise it's the collisions times the chance of its likeliest reaction that leaves its central atom there. It has a range where a product can fall back or carry that atom off, or where the whole molecule, if it ignored its neighbours, would fill most sites but leaves within a second, as the further step that uses that state up takes a second or no time. Where r²SCAN+rVV10 has a by-product leave within that second, its calculated exit is the further step, and gives no range. By our own criterion the inhibitor stays where a lone molecule takes the layer's form within 100 s at 100 Pa, and then can't return to the gas within a second. A form that loses an H to a metal, or an acidic one to a bare metallic nitride's N or a metal's adsorbed O (whose hop to the metal is assumed), stays instead unless it's over 0.2 eV uphill in free energy, with that H adsorbed or gone as H₂ at 0.1 Pa, and always where we lack the H's energy. The layer is then taken to be complete, unless heat removes one of its molecules, or takes one over the top of a scission on a metal (other than a β hydrogen's), within a second, which may only thin it, and the precursor then has no rate. Nor has it where a form that wouldn't last crosses such a top, or loses one of two fragments other than H, sooner than it returns to the gas. Otherwise, where no form stays the surface is taken to be clean, though a few molecules may still break there, and where only another form does, whose layer wasn't calculated, the precursor has no rate. A layer is full by our own cut-off on what a further molecule gains, and a missing molecule's site is as it was before the inhibitor came. Further bonds, cross-links and reactions of a molecule's leftover ligands are left out, and only a few sorts of loss were searched. A form that has given off a by-product is assumed not to return, though on a hydroxylated oxide it might, by taking a neighbouring OH's proton.", "the_inhibitor's_fate": {"TiN(100)": {"note": "These leave out its decomposition, which has no calculated rate.", "r²SCAN+rVV10": ["stays unless it decomposes", "stays unless it decomposes", "stays unless it decomposes"], "rev-vdW-DF2": ["stays unless it decomposes", "stays unless it decomposes", "stays but may not fill its layer"], "optB88-vdW": ["stays unless it decomposes", "stays unless it decomposes", "stays unless it decomposes"]}, "Si₃N₄": {"r²SCAN+rVV10": ["stays", "stays", "stays"], "rev-vdW-DF2": ["stays", "stays", "stays"], "optB88-vdW": ["stays", "stays", "stays"], "HSE06-D3(BJ)": ["reacts too slowly to stay", "stays", "stays"], "ωB97M-V": ["stays", "stays", "stays"]}}, "log10_of_the_precursor's_uptake_on_TiN(100)_over_that_on_Si₃N₄": {"without the inhibitor": {"r²SCAN+rVV10": ["7.5 to 10.4", "6.9 to 9.2", "6.4 to 8.4"], "rev-vdW-DF2": [9.5, 9.0, "7.8 to 10.1"], "optB88-vdW": [7.9, 7.3, "6.7 to 8.4"], "spread": [2.5, 2.1, 1.7]}}, "at_250_C": {"the inhibitor": "By r²SCAN+rVV10, on TiN(100) the inhibitor stays unless it decomposes, and on Si₃N₄ it stays. On TiN(100) the layer's form lasts only if the H that it loses is carried off. On TiN(100) no rate is given for the layer's loss by heat or H₂.", "without the inhibitor": "By r²SCAN+rVV10, on TiN(100) the precursor binds by 8.8 eV and stays, and is assumed to be taken up at every collision, which is an upper limit, as any barrier on its way in is left out. On TiN(100) its bound state already has a bond far longer than in the gas, and so is partly reacted. On Si₃N₄ the precursor is taken up by reacting (RuO₄ → RuO₄*, with new covalent bonds), at about 10^-5 s⁻¹, or at about 10^-3 s⁻¹ if the product of another path (N–H* + RuO₄ → N–RuO₃(OH)*), which can fall back, is used up at once. Its calculated uptake is at least tenfold faster on TiN(100) by all 3 methods."}}, "run_times": {"about": "Measured hours of all the calculations that this pair draws on, most of which other records share. A card is a GPU.", "programs": ["dft", "dft", "PET-MAD-S 1.6.0", "simple-dftd3 1.7"], "r²SCAN+rVV10": {"core_hours": 2108.69}, "rev-vdW-DF2": {"core_hours": 241.91}, "optB88-vdW": {"core_hours": 290.6}, "HSE06-D3(BJ)": {"core_hours": 18.24, "card_hours": 0.19}, "ωB97M-V": {"core_hours": 1.6, "card_hours": 0.22}, "searches, and other runs": {"core_hours": 834.45, "card_hours": 0.33}}}